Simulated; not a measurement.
{"formula": "Sc2NiIrAl4", "space_group": "Amm2", "property": "orbital make-up of the electronic states", "method": {"name": "r²SCAN, with Löwdin's projections of the states", "program": "our DFT code", "known_error": "In our tests on 61 crystals, our DFT code and VASP agreed within 0.05 eV on a centre and 1 point on a share nine times in ten, but another choice of orbitals often changes a share by 10 to 60% of itself, and typically moves a centre by 0.1 eV, or by 0.3 for an early metal's d and 0.7 for a metal's p."}, "notes": ["Our DFT code projects the states on free atoms' orbitals, made orthogonal by Löwdin's method, and our own script averages over energy, so counts and shares are approximate.", "A shell's centre is the mean energy of the middle 80% of its filled states, over all its element's atoms, and its marks are the means around their 10% and 90% points. Its count includes its share of the bonds, so a formally empty shell has one too.", "Energies are from the Fermi level, and states are counted down to −12 eV, or −17 for Sc 3d and Al 3p. A shell may have gaps between its marks, so its centre is a mean and needn't be a level. Weight in a distant band can pull a mark far out, and the centre too.", "Densities of states are of both spins, and are converged to about 5%, except beside narrow peaks and in dips. Those at the Fermi level are averaged over about 0.1 eV, so beside a steep edge they take in its tail.", "The rest of the states lies in shells that aren't named, such as most elements' outer s, or in no orbital, as between the atoms. Most metals' empty p shells aren't projected on, so their neighbours' counts and shares take in part of that weight.", "The d shell of Sc is wide enough to take in part of the neighbours' states, so its weight in the filled states and at the Fermi level can be too high.", "These states are calculated without spin–orbit coupling, which would split Ir 5d."], "values": {"filled_shells": {"Sc 3d": {"electrons_per_atom": 1.8, "centre_eV": -2.05, "lower_mark_eV": -5.3, "upper_mark_eV": -0.2}, "Ni 3d": {"electrons_per_atom": 8.9, "centre_eV": -2.16, "lower_mark_eV": -3.2, "upper_mark_eV": -1.2}, "Ir 5d": {"electrons_per_atom": 8.2, "centre_eV": -3.2, "lower_mark_eV": -4.9, "upper_mark_eV": -1.4}, "Al 3p": {"electrons_per_atom": 2.4, "centre_eV": -3.18, "lower_mark_eV": -6.8, "upper_mark_eV": -0.6}}, "states_at_the_fermi_level_per_eV_per_atom": 0.55, "mean_states_per_eV_per_atom_in_ranges_from_the_fermi_level": {"−1.5 to 0 eV": 0.61, "−0.3 to 0 eV": 0.55, "0 to 0.3 eV": 0.47, "0 to 1.5 eV": 0.46}, "shares_at_the_fermi_level_percent": {"Sc 3d": 40, "Al 3p": 33, "Ni 3d": 8, "Ir 5d": 8, "the rest": 12}, "states_at_the_fermi_level_per_eV_per_atom_of_its_element": {"Sc 3d": 0.87, "Ni 3d": 0.35, "Ir 5d": 0.33, "Al 3p": 0.36}}, "structure": {"cell": {"a": 6.84, "b": 4.047, "c": 9.549}, "sites": [["Sc", "2a", 0, 0, 0], ["Sc", "2b", 0.5, 0, 0.137], ["Ni", "2a", 0, 0, 0.276], ["Ir", "2b", 0.5, 0, 0.8544], ["Al", "4c", 0.191, 0, 0.7125], ["Al", "4c", 0.2945, 0, 0.4183]], "relaxed_in": "r²SCAN", "starting_structure": "a calculated one from the Open Quantum Materials Database"}, "ground_state": {"method": "r²SCAN", "program": "our DFT code", "energy_above_hull_meV_per_atom": 40, "magnetic_order": "none"}, "notes_on_the_results": {"notes": ["Within 1.5 eV of the Fermi level the density of states, per eV and atom and averaged over about 0.1 eV, is highest (0.99) at +1.45 eV. Within 1.5 eV of the Fermi level it is lowest (0.26) at +0.70 eV."]}, "run_times": {"this_property": ["Our DFT code, r²SCAN single point with density of states (8 atoms, 500 k-points, 3,240-point k-mesh for the density of states): 41 s on 16 vCPUs (AMD EPYC)."]}}